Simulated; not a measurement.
{"formula": "Ag5Se2F2", "space_group": "C2/m", "property": "relaxed structure and formation energy", "method": {"name": "r²SCAN", "program": "dft", "known_error": "On compounds other than oxides and halides in our tests, it missed measured formation enthalpies by 0.06 eV per atom and volumes by 1.6% on average. Its competing phases and elements may have used any of our builds. Put on one zero, their energies agreed within 0.13 meV per atom in nine of ten, but about one magnetic run in fifty ended in another state."}, "notes": ["A learned potential took the relaxation's first steps, and DFT finished it. No distortion of lower symmetry was looked for, except any that an order of spins or orbitals brings, so the crystal may be unstable against one.", "The hull is built from a list of measured and predicted phases of these elements, in the same method. Most of those were relaxed by a learned potential and then loosely by DFT, which in a few left the potential's cell as it was.", "In our tests the cohesive energies of 22 transition metals missed by 0.4 eV per atom on average, and a compound carries its elements' errors in proportion.", "The states at the Fermi level are averaged over about 0.1 eV.", "A label such as Ag1 counts that element's sites, in the structure's order.", "The formation energy is relative to fcc Ag, trigonal Se and F₂ molecules.", "Our list of phases has no other structure of this formula, so none was compared."], "values": {"formation_energy_eV_per_atom": -0.605, "energy_above_hull_meV_per_atom": 9, "cohesive_energy_eV_per_atom": 2.96, "band_gap_eV": 0.0, "states_at_fermi_level_per_eV_per_atom": 0.14, "unenhanced_sommerfeld_coefficient_mJ_per_K2_per_mol_of_atoms": 0.33, "density_g_per_cm3": 7.1, "volume_Å3_per_atom": 19.11, "magnetic_order": "none", "dimensions_of_bonding": 3, "is_polar": false, "nearest_neighbours_Å": {"Ag–F": 2.21, "Ag–Se": 2.54}, "neighbours": {"Ag1": "2 Se at 2.55 Å (180° apart) and 4 Ag (2 at 2.87 and 2 at 2.99 Å)", "Ag2": "3 F (1 at 2.21 and 2 at 2.67 Å), 2 Se at 2.54 and 2.82 Å and 3 Ag (1 at 2.87, 1 at 2.96 and 1 at 3.16 Å)", "Ag3": "2 F at 2.39 and 2.43 Å (73° apart), 3 Se (2 at 2.68 and 1 at 2.76 Å) and 2 Ag at 2.99 and 3.16 Å", "Se": "6 Ag at 2.54 to 2.82 Å", "F": "5 Ag at 2.21 to 2.67 Å"}, "lowest_mixture_of_other_formulas": [{"formula": "Ag3SeF", "space_group": "P2_1/c", "share_of_atoms": 0.667, "formation_energy_eV_per_atom": -0.573, "structure_is_from": "OQMD"}, {"formula": "Ag3SeF2", "space_group": "Immm", "share_of_atoms": 0.267, "formation_energy_eV_per_atom": -0.848, "structure_is_from": "Alexandria"}, {"formula": "AgSe2", "space_group": "Pnnm", "share_of_atoms": 0.067, "formation_energy_eV_per_atom": -0.088, "structure_is_by_analogy": true}], "energy_above_that_mixture_meV_per_atom": 9}, "structure": {"cell": {"a": 9.51, "b": 5.331, "c": 7.561, "beta": 116.2}, "sites": [["Ag", "2a", 0, 0, 0], ["Ag", "4i", 0.117, 0, 0.421], ["Ag", "4i", 0.3498, 0, 0.2244], ["Se", "4i", 0.1722, 0, 0.8199], ["F", "4i", 0.3757, 0, 0.559]], "relaxed_in": "r²SCAN", "before_relaxation": {"source": "a calculated one from the Alexandria database", "space_group": "C2/m", "cell": {"a": 9.833, "b": 5.416, "c": 7.642, "beta": 116.98}, "sites": [["Ag", "2a", 0, 0, 0], ["Ag", "4i", 0.1164, 0, 0.4246], ["Ag", "4i", 0.3502, 0, 0.2245], ["Se", "4i", 0.1676, 0, 0.822], ["F", "4i", 0.3725, 0, 0.5585]]}}, "notes_on_the_results": {"notes": ["Through its 2 Se, Ag1 shares corners with 10 Ag (Ag–Se–Ag 68 to 135°). Through its 2 Se and 3 F, Ag2 shares edges with 7 Ag, and corners with 8 Ag (Ag–Se/F–Ag 69 to 174°). Through its 3 Se and 2 F, Ag3 shares edges with 7 Ag, and corners with 9 Ag (Ag–Se/F–Ag 68 to 167°).", "The relaxed crystal is itself among the listed phases, one from Alexandria.", "No lower state came from starting with parallel spins."]}, "run_times": {"relaxation_and_ground_state": ["The learned potential PET-MAD, first guess at the structure, which DFT may not use (9 atoms): 13 s on 4 vCPUs (AMD EPYC).", "r²SCAN single point, 2 runs (9 atoms): 7 s (196 k-points, light settings) and 15 s (60 k-points, spin-polarised) on 4 vCPUs (AMD EPYC).", "r²SCAN single point, 3 runs (9 atoms): from 7 s (196 k-points, spin-polarised, light settings) to 12 s (540 k-points) on 16 vCPUs (AMD EPYC), summing to 28 s.", "r²SCAN relaxation (9 atoms, 240 k-points, 6 steps): 15 s on 16 vCPUs (AMD EPYC).", "r²SCAN single point with band energies (9 atoms, 240 k-points, bands at 388 k-points): 18 s on 16 vCPUs (AMD EPYC).", "Together these used 19 vCPU-minutes."]}}